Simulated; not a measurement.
{"formula": "KSbBr4", "space_group": "C2/c", "property": "orbital make-up of the electronic states", "method": {"name": "r²SCAN+rVV10, with Löwdin's projections of the states", "program": "our DFT code", "known_error": "In our tests on 61 crystals, our DFT code and VASP agreed within 0.05 eV on a centre and 1 point on a share nine times in ten, but another choice of orbitals often changes a share by 10 to 60% of itself, and typically moves a centre by 0.1 eV, or by 0.3 for an early metal's d and 0.7 for a metal's p."}, "notes": ["Our DFT code projects the states on free atoms' orbitals, made orthogonal by Löwdin's method, and our own script averages over energy, so counts and shares are approximate.", "A shell's centre is the mean energy of the middle 80% of its filled states, over all its element's atoms, and its marks are the means around their 10% and 90% points. Its count includes its share of the bonds, so a formally empty shell has one too.", "Energies are from the valence-band top, and states are counted down to −17 eV. A shell may have gaps between its marks, so its centre is a mean and needn't be a level. Weight in a distant band can pull a mark far out, and the centre too.", "The shares of the highest filled and the lowest empty state are means over any states that are degenerate with them. Those within 0.3 eV can differ, since a flatter band nearby can outweigh that state.", "The rest of the states lies in shells that aren't named, such as most elements' outer s, or in no orbital, as between the atoms. Most metals' empty p shells aren't projected on, so their neighbours' counts and shares take in part of that weight.", "These states are calculated without spin–orbit coupling, which would split Br 4p and Sb 5p.", "The remaining notes are on the crystal's structure and ground state.", "The gap of a halide in r²SCAN+rVV10 is typically 25 to 35% too narrow, by our tests.", "With spin–orbit coupling a gap in r²SCAN+rVV10 is usually too narrow, so it needn't be nearer the real one than the gap without."], "values": {"filled_shells": {"K 3p": {"electrons_per_atom": 6.0, "centre_eV": -12.59, "lower_mark_eV": -12.6, "upper_mark_eV": -12.6}, "Sb 5s": {"electrons_per_atom": 2.0, "centre_eV": -7.46, "lower_mark_eV": -11.3, "upper_mark_eV": -0.2}, "Sb 5p": {"electrons_per_atom": 2.1, "centre_eV": null, "lower_mark_eV": null, "upper_mark_eV": -3.0}, "Br 4p": {"electrons_per_atom": 5.4, "centre_eV": -1.88, "lower_mark_eV": -3.7, "upper_mark_eV": -0.8}}, "shares_within_0.3_eV_of_the_valence_band_top_percent": {"Br 4p": 78, "Sb 5s": 19, "Sb 5p": 1, "the rest": 2}, "shares_within_0.3_eV_of_the_conduction_band_bottom_percent": {"Sb 5p": 61, "Br 4p": 28, "the rest": 11}, "shares_of_the_highest_filled_state_percent": {"Br 4p": 78, "Sb 5s": 20, "Sb 5p": 1, "the rest": 1}, "shares_of_the_lowest_empty_state_percent": {"Sb 5p": 63, "Br 4p": 26, "the rest": 10}}, "structure": {"cell": {"a": 8.126, "b": 18.228, "c": 6.774, "beta": 116.51}, "sites": [["K", "4e", 0, 0.1863, 0.25], ["Sb", "4e", 0, 0.4314, 0.25], ["Br", "8f", 0.2249, 0.3297, 0.2143], ["Br", "8f", 0.2254, 0.4456, 0.706]], "relaxed_in": "r²SCAN+rVV10", "starting_structure": "a calculated one from the Alexandria database"}, "ground_state": {"method": "r²SCAN+rVV10", "program": "our DFT code", "energy_above_hull_meV_per_atom": 47, "magnetic_order": "none"}, "notes_on_the_results": {"notes": ["Part of Sb 5p lies far down, among the s bands, which pull its lower mark down to −12.5 eV, and can pull its centre too, which comes out at −4.30 eV, so neither is given as a value.", "The highest energy at which K 3p holds most of the states is −12.50 eV, and the next band begins 3.70 eV above that."]}, "run_times": {"this_property": ["Our DFT code, r²SCAN+rVV10 single point with density of states (12 atoms, 5×5×5 k-mesh, 10×10×10 k-mesh for the density of states): 51 s on 16 vCPUs (AMD EPYC)."]}}